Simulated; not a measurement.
{"formula": "SrIrAl4Si2", "space_group": "P4/mmm", "property": "orbital make-up of the electronic states", "method": {"name": "r²SCAN, with Löwdin's projections of the states", "program": "our DFT code", "known_error": "In our tests on 61 crystals, our DFT code and VASP agreed within 0.05 eV on a centre and 1 point on a share nine times in ten, but another choice of orbitals often changes a share by 10 to 60% of itself, and typically moves a centre by 0.1 eV, or by 0.3 for an early metal's d and 0.7 for a metal's p."}, "notes": ["Our DFT code projects the states on free atoms' orbitals, made orthogonal by Löwdin's method, and our own script averages over energy, so counts and shares are approximate.", "A shell's centre is the mean energy of the middle 80% of its filled states, over all its element's atoms, and its marks are the means around their 10% and 90% points. Its count includes its share of the bonds, so a formally empty shell has one too.", "Energies are from the Fermi level, and states are counted down to −12 eV, or −17 for Al 3p and Si 3p. A shell may have gaps between its marks, so its centre is a mean and needn't be a level. Weight in a distant band can pull a mark far out, and the centre too.", "Densities of states are of both spins, and are converged to about 5%, except beside narrow peaks and in dips. Those at the Fermi level are averaged over about 0.1 eV, so beside a steep edge they take in its tail.", "The rest of the states lies in shells that aren't named, such as most elements' outer s, or in no orbital, as between the atoms. Most metals' empty p shells aren't projected on, so their neighbours' counts and shares take in part of that weight.", "The empty d shell of Sr is projected on for the shares, and not for the counts.", "The d shell of Sr is wide enough to take in part of the neighbours' states, so its weight at the Fermi level can be too high.", "These states are calculated without spin–orbit coupling, which would split Ir 5d."], "structure": {"cell": {"a": 4.215, "c": 8.328}, "sites": [["Sr", "1a", 0, 0, 0], ["Ir", "1b", 0, 0, 0.5], ["Al", "4i", 0, 0.5, 0.3342], ["Si", "2h", 0.5, 0.5, 0.1439]], "relaxed_in": "r²SCAN", "starting_structure": "a calculated one, made by putting other elements into a structure from the Materials Project or the Crystallography Open Database and relaxing it with the learned potential PET-OMat"}, "values": {"filled_shells": {"Ir 5d": {"electrons_per_atom": 8.3, "centre_eV": -3.47, "lower_mark_eV": -5.3, "upper_mark_eV": -1.8}, "Al 3p": {"electrons_per_atom": 2.1, "centre_eV": -4.17, "lower_mark_eV": -8.9, "upper_mark_eV": -0.9}, "Si 3p": {"electrons_per_atom": 3.3, "centre_eV": -3.46, "lower_mark_eV": -7.0, "upper_mark_eV": -1.1}}, "states_at_the_fermi_level_per_eV_per_atom": 0.22, "mean_states_per_eV_per_atom_in_ranges_from_the_fermi_level": {"−1.5 to 0 eV": 0.29, "−0.3 to 0 eV": 0.22, "0 to 0.3 eV": 0.23, "0 to 1.5 eV": 0.29}, "shares_at_the_fermi_level_percent": {"Al 3p": 49, "Si 3p": 19, "Sr 4d": 9, "Ir 5d": 7, "the rest": 16}, "states_at_the_fermi_level_per_eV_per_atom_of_its_element": {"Sr 4d": 0.15, "Ir 5d": 0.12, "Al 3p": 0.21, "Si 3p": 0.16}}, "ground_state": {"method": "r²SCAN", "program": "our DFT code", "energy_above_hull_meV_per_atom": 0, "magnetic_order": "none"}, "notes_on_the_results": {"notes": ["Within 1.5 eV of the Fermi level the density of states, per eV and atom and averaged over about 0.1 eV, is highest (0.48) at +1.45 eV. Within 1.5 eV of the Fermi level it is lowest (0.17) at +0.65 eV."]}, "run_times": {"this_property": ["Our DFT code, r²SCAN single point with density of states, 2 runs (8 atoms, 405 k-points, 2,048-point k-mesh for the density of states): 7 to 9 s each on 16 vCPUs (AMD EPYC).", "Of these, the runs added for the analysis of the shells (methods run: r²SCAN) used 2.4 vCPU-minutes.", "Of these, the runs added for the analysis of the Fermi level (methods run: r²SCAN) used 1.9 vCPU-minutes.", "A calculation may also rest on runs that weren't added for it."]}}